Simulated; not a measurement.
{"formula": "CoSn", "space_group": "Pnma", "property": "Bader charges", "method": {"name": "r²SCAN, with Bader's analysis of the density", "program": "our DFT code", "known_error": "In our tests on over 100 crystals, our DFT code's and VASP's mean charges of an element differed by 0.01 e in the median, and by about 0.3 e at most, in perchlorates, where our DFT code's match a calculation with all the electrons."}, "notes": ["A Bader charge is not an oxidation state: in a salt it's usually smaller, and in an alloy it also counts how the atoms share the space.", "Our own script averages the atoms' charges, and gives any maximum of the density on a bond between two like atoms of a non-metal or metalloid to those atoms.", "The values leave out spin–orbit coupling.", "The remaining notes are on the crystal's structure and ground state.", "r²SCAN puts the magnetic metals Cr, Fe and Co too low in energy beside many of their compounds, so one that has been made can seem unstable, most of all where that element is among its competing phases.", "In an intermetallic compound, boride, carbide or silicide of a transition metal, the gap in r²SCAN can be too wide as well as too narrow.", "r²SCAN can choose the wrong magnetic order, or give one to a crystal that really has none."], "caution": "The crystal's structure or ground state is in some doubt; see the notes after the results.", "structure": {"cell": {"a": 5.961, "b": 3.485, "c": 6.53}, "sites": [["Co", "4c", 0.0053, 0.25, 0.2007], ["Sn", "4c", 0.2027, 0.25, 0.5725]], "relaxed_in": "r²SCAN", "starting_structure": "a guess, made by putting other elements into a known structure and scaling its cell"}, "values": {"mean_charges_e": {"Co": -0.21, "Sn": 0.21}, "mean_basin_volumes_Å3": {"Co": 14.1, "Sn": 19.8}}, "ground_state": {"method": "r²SCAN", "program": "our DFT code", "energy_above_hull_meV_per_atom": 147, "magnetic_order": "antiferromagnetic"}, "notes_on_the_results": {"notes": ["The remaining notes are on the crystal's structure and ground state.", "Started from a learned potential's guess instead, DFT relaxes the crystal into another form, with space group P6_3/mmc and 17.28 Å³ per atom, which is 61 meV per atom lower.", "Another structure of this formula, one from the Materials Project in space group P6/mmm, lies 82 meV per atom below the crystal."]}, "run_times": {"this_property": ["Our DFT code, r²SCAN single point with Bader charges (8 atoms, 300 k-points, spin-polarised): 1.9 min on 4 vCPUs (AMD EPYC)."]}}